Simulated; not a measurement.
{"formula": "Pt5AuZn4", "space_group": "P4/mmm", "property": "relaxed structure and formation energy", "method": {"name": "r²SCAN", "program": "our DFT code", "known_error": "On alloys and other crystals with few anions or none in our tests, it missed measured formation enthalpies by 0.05 eV per atom and volumes by 1.5% on average. Its competing phases and elements may have used any of our builds. Put on one zero, their energies agreed within 0.13 meV per atom in nine of ten, but about one magnetic run in fifty ended in another state."}, "notes": ["A learned potential took the relaxation's first steps, and DFT finished it. No distortion of lower symmetry was looked for, except any that an order of spins or orbitals brings, so the crystal may be unstable against one.", "The values with spin–orbit coupling rest on a further run, with no atom moved. All the others leave it out. In our tests on six compounds, our DFT code and VASP differed by 0.01 eV per atom on average in the coupling's effect on the formation energy.", "The hull is built from a list of measured and predicted phases of these elements, in the same method. Most of those were relaxed by a learned potential and then loosely by DFT, which in a few left the potential's cell as it was.", "In our tests the cohesive energies of 22 transition metals missed by 0.4 eV per atom on average, and a compound carries its elements' errors in proportion.", "The states at the Fermi level are averaged over about 0.1 eV.", "A label such as Pt1 counts that element's sites, in the structure's order.", "The formation energy is relative to fcc Pt, fcc Au and hcp Zn.", "Our list of phases has no other structure of this formula, so none was compared."], "structure": {"cell": {"a": 2.868, "c": 17.735}, "sites": [["Pt", "1a", 0, 0, 0], ["Pt", "2g", 0, 0, 0.1938], ["Pt", "2g", 0, 0, 0.3849], ["Au", "1d", 0.5, 0.5, 0.5], ["Zn", "2h", 0.5, 0.5, 0.0972], ["Zn", "2h", 0.5, 0.5, 0.2916]], "relaxed_in": "r²SCAN", "before_relaxation": {"source": "a calculated one from the Alexandria database", "space_group": "P4/mmm", "cell": {"a": 2.903, "c": 17.863}, "sites": [["Pt", "1a", 0, 0, 0], ["Pt", "2g", 0, 0, 0.1942], ["Pt", "2g", 0, 0, 0.3852], ["Au", "1d", 0.5, 0.5, 0.5], ["Zn", "2h", 0.5, 0.5, 0.0973], ["Zn", "2h", 0.5, 0.5, 0.2922]]}}, "values": {"formation_energy_eV_per_atom": -0.504, "energy_above_hull_meV_per_atom": 12, "cohesive_energy_eV_per_atom": 4.27, "band_gap_eV": 0.0, "states_at_fermi_level_per_eV_per_atom": 0.26, "unenhanced_sommerfeld_coefficient_mJ_per_K2_per_mol_of_atoms": 0.62, "density_g_per_cm3": 16.33, "volume_Å3_per_atom": 14.58, "magnetic_order": "none", "formation_energy_with_spin_orbit_eV_per_atom": -0.473, "band_gap_with_spin_orbit_eV": 0.0, "states_at_fermi_level_with_spin_orbit_per_eV_per_atom": 0.27, "dimensions_of_bonding": 3, "is_polar": false, "nearest_neighbours_Å": {"Pt–Zn": 2.62, "Au–Au": 2.87}, "neighbours": {"Pt1": "8 Zn at 2.66 Å and 4 Pt at 2.87 Å [cuboctahedron]", "Pt2": "8 Zn (4 at 2.65 and 4 at 2.67 Å) and 4 Pt at 2.87 Å [cuboctahedron]", "Pt3": "4 Zn at 2.62 Å, 4 Pt at 2.87 Å and 4 Au at 2.88 Å [cuboctahedron]", "Au": "4 Au at 2.87 Å and 8 Pt at 2.88 Å [cuboctahedron]", "Zn1": "8 Pt (4 at 2.65 and 4 at 2.66 Å) and 4 Zn at 2.87 Å [cuboctahedron]", "Zn2": "8 Pt (4 at 2.62 and 4 at 2.67 Å) and 4 Zn at 2.87 Å [cuboctahedron]"}, "shortest_distances_of_other_pairs_Å": {"Au–Zn": 3.7}, "lowest_mixture_of_other_formulas": [{"formula": "PtZn", "space_group": "P4/mmm", "share_of_atoms": 0.7, "formation_energy_eV_per_atom": -0.632, "structure_is_from": "the Materials Project"}, {"formula": "Pt3Zn", "space_group": "Pm-3m", "share_of_atoms": 0.2, "formation_energy_eV_per_atom": -0.364, "structure_is_from": "the Materials Project"}, {"formula": "Au", "share_of_atoms": 0.1}], "energy_above_that_mixture_meV_per_atom": 12}, "notes_on_the_results": {"notes": ["No lower state came from starting with parallel spins."]}, "run_times": {"relaxation_and_ground_state": ["The learned potential PET-MAD, first guess at the structure, which DFT may not use (10 atoms): 15 s on 4 vCPUs (AMD EPYC).", "Our DFT code, r²SCAN single point, 5 runs (10 atoms): from 11 s (242 k-points, light settings) to 23 s (576 k-points) on 4 vCPUs (Intel Xeon), summing to 88 s.", "Our DFT code, r²SCAN relaxation, 2 runs (10 atoms): 7 s (576 k-points, 5 steps) and 36 s (324 k-points, 6 steps) on 16 vCPUs.", "Our DFT code, r²SCAN single point with band energies (10 atoms, 392 k-points, bands at 175 k-points): 20 s on 16 vCPUs (Intel Xeon).", "Our DFT code, r²SCAN single point with density of states (10 atoms, 162 k-points, 1,296-point k-mesh for the density of states): 53 s on 4 vCPUs (Intel Xeon).", "Our DFT code, r²SCAN+SOC single point with density of states (10 atoms, 162 k-points, 1,296-point k-mesh for the density of states): 15 s on 16 vCPUs (AMD EPYC).", "Together these used 31 vCPU-minutes."]}}